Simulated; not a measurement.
{"formula": "Ni3Pt", "space_group": "Cmcm", "property": "orbital make-up of the electronic states", "method": {"name": "r²SCAN, with Löwdin's projections of the states", "program": "our DFT code", "known_error": "In our tests on 61 crystals, our DFT code and VASP agreed within 0.05 eV on a centre and 1 point on a share nine times in ten, but another choice of orbitals often changes a share by 10 to 60% of itself, and typically moves a centre by 0.1 eV, or by 0.3 for an early metal's d and 0.7 for a metal's p."}, "notes": ["Our DFT code projects the states on free atoms' orbitals, made orthogonal by Löwdin's method, and our own script averages over energy, so counts and shares are approximate.", "A shell's centre is the mean energy of the middle 80% of its filled states, over all its element's atoms, and its marks are the means around their 10% and 90% points. Its count includes its share of the bonds, so a formally empty shell has one too.", "Energies are from the Fermi level, and states are counted down to −12 eV. A shell may have gaps between its marks, so its centre is a mean and needn't be a level. Weight in a distant band can pull a mark far out, and the centre too.", "Densities of states are of both spins, and are converged to about 5%, except beside narrow peaks and in dips. Those at the Fermi level are averaged over about 0.1 eV, so beside a steep edge they take in its tail.", "The rest of the states lies in shells that aren't named, such as most elements' outer s, or in no orbital, as between the atoms. Most metals' empty p shells aren't projected on, so their neighbours' counts and shares take in part of that weight.", "These states are calculated without spin–orbit coupling, which would split Pt 5d.", "The remaining notes are on the crystal's structure and ground state.", "r²SCAN can give a metal moments that are too large, or that the real one lacks, and can choose the wrong order."], "structure": {"cell": {"a": 5.112, "b": 8.814, "c": 4.252}, "sites": [["Ni", "4c", 0, 0.0916, 0.25], ["Ni", "8g", 0.2451, 0.8401, 0.25], ["Pt", "4c", 0, 0.5941, 0.25]], "relaxed_in": "r²SCAN", "starting_structure": "a calculated one from the Alexandria database"}, "values": {"filled_shells": {"Ni 3d": {"electrons_per_atom": 8.8, "centre_eV": -2.14, "lower_mark_eV": -4.3, "upper_mark_eV": -0.6}, "Pt 5d": {"electrons_per_atom": 9.0, "centre_eV": -4.17, "lower_mark_eV": -6.1, "upper_mark_eV": -1.1}}, "states_at_the_fermi_level_per_eV_per_atom": 1.11, "mean_states_per_eV_per_atom_in_ranges_from_the_fermi_level": {"−1.5 to 0 eV": 1.79, "−0.3 to 0 eV": 1.26, "0 to 0.3 eV": 1.17, "0 to 1.5 eV": 0.67}, "shares_at_the_fermi_level_percent": {"Ni 3d": 79, "Pt 5d": 13, "the rest": 8}, "states_at_the_fermi_level_per_eV_per_atom_of_its_element": {"Ni 3d": 1.17, "Pt 5d": 0.57}}, "ground_state": {"method": "r²SCAN", "program": "our DFT code", "energy_above_hull_meV_per_atom": 76, "magnetic_order": "ferromagnetic"}, "notes_on_the_results": {"notes": ["Within 1.5 eV of the Fermi level the density of states, per eV and atom and averaged over about 0.1 eV, is highest (2.82) at −1.20 eV. Within 1.5 eV of the Fermi level it is lowest (0.29) at the upper end of that range.", "The remaining notes are on the crystal's structure and ground state.", "The crystal lies 76 meV per atom above another structure of this formula, one from the Materials Project in space group Pm-3m."]}, "run_times": {"this_property": ["Our DFT code, r²SCAN single point with density of states (8 atoms, 8×8×8 k-mesh, 3,600-point k-mesh for the density of states, spin-polarised): 79 s on 16 vCPUs (AMD EPYC)."]}}